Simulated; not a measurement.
{"formula": "Ti2ON2", "space_group": "P1", "property": "spin–orbit splittings at the band edges", "method": {"name": "r²SCAN with spin–orbit coupling", "program": "dft", "known_error": "In our tests on 11 semiconductors with no atom heavier than tellurium, r²SCAN's split-off energies were typically 5% under the measured ones (in Carrier and Wei, arXiv:cond-mat/0403409), while its gaps are usually too narrow, and its spin splittings have had only one test against measurement (Sakano et al., arXiv:1205.3005)."}, "notes": ["The bands, and so the gap, were made self-consistent with spin–orbit coupling, with no atom moved.", "Coordinates of k are in the reciprocal axes of the conventional cell.", "The remaining notes are on the crystal's structure and ground state.", "The gap in r²SCAN is typically 20 to 30% too narrow, by our tests."], "structure": {"cell": {"a": 8.154, "b": 8.168, "c": 8.165, "alpha": 109.5, "beta": 109.37, "gamma": 109.36}, "sites": [["Ti", "1a", 0, 0, 0], ["Ti", "1a", 0.0056, 0.5162, 0.4917], ["Ti", "1a", 0.0365, 0.2828, 0.8216], ["Ti", "1a", 0.2063, 0.2576, 0.5339], ["Ti", "1a", 0.2538, 0.0481, 0.7767], ["Ti", "1a", 0.2662, 0.5617, 0.311], ["Ti", "1a", 0.2936, 0.842, 0.0418], ["Ti", "1a", 0.452, 0.8022, 0.7549], ["Ti", "1a", 0.4885, 0.578, 0.0713], ["Ti", "1a", 0.5061, 0.0873, 0.5849], ["Ti", "1a", 0.5548, 0.3083, 0.3308], ["Ti", "1a", 0.7124, 0.7597, 0.5384], ["Ti", "1a", 0.7344, 0.0469, 0.2755], ["Ti", "1a", 0.7615, 0.5444, 0.7843], ["Ti", "1a", 0.7973, 0.3454, 0.0397], ["Ti", "1a", 0.97, 0.8103, 0.2512], ["O", "1a", 0.0169, 0.2776, 0.0603], ["O", "1a", 0.2433, 0.5927, 0.0566], ["O", "1a", 0.2844, 0.0965, 0.0655], ["O", "1a", 0.4779, 0.3268, 0.5606], ["O", "1a", 0.7028, 0.5421, 0.0168], ["O", "1a", 0.714, 0.7852, 0.7992], ["O", "1a", 0.7634, 0.8226, 0.3374], ["O", "1a", 0.9756, 0.2769, 0.5618], ["N", "1a", 0.0228, 0.7723, 0.0211], ["N", "1a", 0.0257, 0.5976, 0.2978], ["N", "1a", 0.2022, 0.7776, 0.7506], ["N", "1a", 0.2122, 0.0001, 0.5129], ["N", "1a", 0.2598, 0.5072, 0.5222], ["N", "1a", 0.2997, 0.3275, 0.8286], ["N", "1a", 0.4763, 0.4984, 0.2737], ["N", "1a", 0.4891, 0.8248, 0.5161], ["N", "1a", 0.5156, 0.0425, 0.3258], ["N", "1a", 0.5268, 0.0944, 0.8419], ["N", "1a", 0.5271, 0.8128, 0.0147], ["N", "1a", 0.7419, 0.2751, 0.2396], ["N", "1a", 0.7944, 0.3191, 0.7808], ["N", "1a", 0.7976, 0.5584, 0.5655], ["N", "1a", 0.9727, 0.0123, 0.7395], ["N", "1a", 0.9886, 0.0617, 0.2469]], "relaxed_in": "r²SCAN", "starting_structure": "a calculated one from the Materials Project"}, "values": {"r²SCAN_gap_without_the_coupling_eV": 1.3, "r²SCAN_gap_with_the_coupling_eV": 1.29, "valence_top_at": "near k = (0.21, −0.21, 0.17)", "conduction_bottom_at": "Γ", "valence_spin_splitting_meV": 8, "conduction_spin_splitting_meV": 0, "conduction_spin_splitting_coefficient_α_eV_Å": "under 0.05"}, "ground_state": {"method": "r²SCAN", "program": "dft", "energy_above_hull_meV_per_atom": 62, "magnetic_order": "none"}, "notes_on_the_results": {"notes": ["Without the coupling, neither edge is a threefold level that lies clear of the other bands, so no split-off energy is given.", "Spins at the valence edge: the band's two branches lie 8.2 meV apart. The edge is a valley away from the k-points at which time reversal makes them meet, so it has no linear coefficient. Of such points the band comes nearest to the edge at Γ, 49 meV lower, near which its branches part by 2αk, with α of 0.11 eV Å along [3 1 3] and next to nothing across it.", "Spins at the conduction edge: the band's two branches lie within 1 meV of each other. Near Γ they have no splitting that is linear in k, or one with a coefficient under 0.05 eV Å. The fit gives about 0.005, which is too small to be resolved here."]}, "run_times": {"this_property": ["r²SCAN+SOC single point with band energies (40 atoms, 3×3×3 k-mesh, with a search for the band edges over many further k-points): 5.0 min on 16 vCPUs (AMD EPYC)."]}}